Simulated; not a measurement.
{"formula": "CeAuGe", "space_group": "P6_3mc", "property": "surface energy and work function", "of": {"face": "(1 0 -1 2)", "terminations": ["Au, with Ge at 0.22 Å and 2 Ce at 0.55 Å beneath it as cut", "Ge, with Au at 0.22 Å and 2 Ce at 0.60 Å beneath it as cut"]}, "method": {"name": "r²SCAN on a slab", "program": "dft", "known_error": "In our r²SCAN tests on four faces of Fe and Ni, work functions were 0.25 to 1.0 eV too low, and Fe's mean surface energy matched measurement; other magnets' are untested."}, "notes": ["Its f electrons can settle in other orbitals than the crystal's, which isn't checked directly. In our tests that moved a metal's surface energy by about 0.1 J/m², and made an oxide's far too high.", "The surface stress is rough: in our test on one face of a metal, it went from 0.8 to 1.9 N/m with the mesh and the thickness.", "The moments are sizes, for each element's outermost atoms, however deep those lie. Each is within a sphere whose radius is about 0.4 of its atom's shortest bond, so a change in that bond at the face changes the value by that alone.", "The cut breaks 12.0 Ce–Au (3.20 to 3.35 Å), 12.0 Ce–Ge (3.16 to 3.40 Å) and 4.0 Au–Ge (2.60 Å) bonds per nm², for the two new faces together.", "The slab's two sides differ, so its energy and stress are their means, and any pair of numbers is in the order of the terminations.", "The slab is bare and stoichiometric. A learned potential (PET-OMat) chose its cut and starting positions, from which r²SCAN relaxed it, with its middle held. A reconstruction may have been missed, and no other thickness was tried.", "The values leave out spin–orbit coupling.", "The remaining notes are on the crystal's structure and ground state.", "r²SCAN leaves the 4f electron of trivalent Ce at the Fermi level, which can make an insulator a metal. A partly filled 4f shell has several states in r²SCAN, and a calculation can end in one that is up to 0.1 eV per atom above the lowest.", "r²SCAN can give a metal moments that are too large, or that the real one lacks, and can choose the wrong order."], "caution": "Some of these results are doubtful; see the notes after them.", "structure": {"cell": {"a": 4.47, "c": 8.046}, "sites": [["Ce", "2a", 0, 0, 0], ["Au", "2b", "1/3", "2/3", 0.2355], ["Ge", "2b", "1/3", "2/3", 0.7744]], "relaxed_in": "r²SCAN", "starting_structure": "a measured one from the Crystallography Open Database", "slab": {"atoms": 24, "thickness_A": 11.2, "surface_cell": {"a": 4.47, "b": 11.17, "gamma": 90.0}}}, "values": {"mean_surface_energy_J_per_m2": 1.07, "work_function_eV": [3.57, 3.71], "mean_tensile_surface_stress_averaged_over_directions_N_per_m": 0.9, "outer_atoms_move_out_from_slab_middle_A": [{"Au": -0.28}, {"Ge": -0.26}], "moment_within_spheres_of_topmost_atoms_μB": [{"Ce": 1.09}, {"Ce": 1.02}], "their_moment_within_spheres_in_the_crystal_μB": [{"Ce": 1.02}, {"Ce": 1.02}]}, "ground_state": {"method": "r²SCAN", "program": "dft", "energy_above_hull_meV_per_atom": 0, "magnetic_order": "antiferromagnetic", "kind_of_order_is_decided_in_this_method": false}, "notes_on_the_results": {"notes": ["Those differ slightly, which adds to the error of any difference between the runs, and can by itself fail a check.", "The final run lies 0.02 J/m² above the end of the relaxation, so it may be in another state of its spins or orbitals, in which the atoms weren't relaxed.", "The slab was started in the crystal's magnetic order, and no other was tried, but the spins of some Ce atoms near a face turned over.", "The final run leaves forces of up to 0.08 eV/Å, so the moves are rough.", "The remaining notes are on the crystal's structure and ground state.", "The magnetic order is undecided, since the states that were compared may fill their orbitals differently.", "Spin–orbit coupling takes the ground state's density of states at the Fermi level from 0.08 to 0.22 per eV per atom."]}, "run_times": {"this_property": ["The learned potential PET-OMat, first guess at the structure, which DFT may not use (12 atoms): 10 s on 4 vCPUs (AMD EPYC).", "The learned potential PET-OMat, screening and relaxations of candidate slabs, 3 runs (at most 96 atoms): from 48 s (1 face) to 4.1 min (13 faces) on 16 vCPUs, summing to 5.9 min.", "r²SCAN relaxation in a fixed cell, with its SCF unconverged, 6 runs (spin-polarised, cell with vacuum): from 16 min (24 atoms, 45 k-points) to 2.7 h (48 atoms, 20 k-points) on 16 vCPUs (AMD EPYC), summing to 5.7 h.", "r²SCAN relaxation in a fixed cell, 4 runs (24 atoms, spin-polarised, cell with vacuum): from 64 min (45 k-points, 8 steps) to 1.8 h (36 k-points, 7 steps) on 32 vCPUs (AMD EPYC), summing to 5.3 h.", "r²SCAN single point, with its SCF unconverged, 3 runs (24 atoms, spin-polarised, cell with vacuum): from 47 min (91 k-points) to 52 min (65 k-points) on 16 vCPUs, summing to 2.5 h.", "r²SCAN single point, 3 runs (24 atoms, spin-polarised, cell with vacuum): from 47 min (65 k-points) to 87 min (91 k-points) on 32 vCPUs, summing to 3.4 h.", "r²SCAN single point (24 atoms, 91 k-points, spin-polarised, cell with vacuum): 41 min on 16 vCPUs (AMD EPYC).", "r²SCAN single point, 3 runs (12 atoms, spin-polarised): from 47 s (819 k-points) to 87 s (780 k-points) on 16 vCPUs (AMD EPYC), summing to 3.3 min.", "r²SCAN relaxation in a fixed cell, out of memory (48 atoms, 20 k-points, spin-polarised, cell with vacuum): 4 s on 32 vCPUs (AMD EPYC).", "Together these used 423 vCPU-hours.", "These runs were for 5 cuts of its faces together."]}}